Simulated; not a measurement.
{"formula": "Ag6Au5Ga", "space_group": "C2/m", "property": "electric field gradients and quadrupole couplings", "method": {"name": "r²SCAN", "program": "dft", "known_error": "These runs use's own PAW data, which differ from the ground state's."}, "notes": ["The gradients are for atoms at rest. Vzz is the tensor's principal value of largest size. A coupling is the size of eQVzz/h, for the isotope's tabulated quadrupole moment Q (Stone, IAEA, INDC(NDS)-0833, 2021). A site's number counts its element's sites in the structure's order.", "Spin–orbit coupling is left out, which can move the gradients at and beside Au. In our tests it moved some heavy elements' by next to nothing, and Bi's in Bi₂Se₃ by over half."], "caution": "Some of these results are doubtful; see the notes after them.", "structure": {"cell": {"a": 9.644, "b": 8.648, "c": 5.029, "beta": 99.5}, "sites": [["Ag", "4i", 0.2496, 0, 0.742], ["Ag", "8j", 0.2492, 0.3349, 0.7516], ["Au", "2a", 0, 0, 0], ["Au", "4g", 0, 0.3361, 0], ["Au", "4h", 0, 0.1715, 0.5], ["Ga", "2d", 0, 0.5, 0.5]], "relaxed_in": "r²SCAN", "starting_structure": "a calculated one from the Alexandria database"}, "values": {"sites": {"Ag1": {"Vzz_1e21_V_per_m2": -2.87, "asymmetry": 0.14}, "Ag2": {"Vzz_1e21_V_per_m2": -3.1, "asymmetry": 0.29}, "Au1": {"Vzz_1e21_V_per_m2": 7.89, "asymmetry": 0.13, "Vzz_axis": "at 37° to its shortest bond (to Ag)", "isotope": "197Au", "quadrupole_coupling_size_MHz": 104, "highest_NQR_line_MHz": 52.4}, "Au2": {"Vzz_1e21_V_per_m2": -7.07, "asymmetry": 0.41, "Vzz_axis": "along b (towards a neighbouring Au)", "isotope": "197Au", "quadrupole_coupling_size_MHz": 93.5, "highest_NQR_line_MHz": 48.0}, "Au3": {"Vzz_1e21_V_per_m2": -7.28, "asymmetry": 0.37, "Vzz_axis": "along c", "isotope": "197Au", "quadrupole_coupling_size_MHz": 96.3, "highest_NQR_line_MHz": 49.2}, "Ga": {"Vzz_1e21_V_per_m2": -0.8, "asymmetry": 0.89, "isotope": "69Ga", "quadrupole_coupling_size_MHz": 3.32, "highest_NQR_line_MHz": 1.87}}}, "ground_state": {"method": "r²SCAN", "program": "dft", "energy_above_hull_meV_per_atom": 43, "magnetic_order": "none"}, "notes_on_the_results": {"notes": ["At Au1, a coarser mesh of k-points changes the gradient by 6%.", "At Au2, a coarser mesh of k-points changes the gradient by 8%.", "At Au3, a coarser mesh of k-points changes the gradient by 6%.", "By Löwdin's projections in the DFT code, Au1's d orbitals hold 9.78 electrons, and dxy + dx²−y² − (dxz + dyz)/2 − dz² is −0.01, with z along the axis of Vzz; Au2's d orbitals hold 9.75 electrons, and dxy + dx²−y² − (dxz + dyz)/2 − dz² is 0.00, with z along the axis of Vzz; Au3's d orbitals hold 9.77 electrons, and dxy + dx²−y² − (dxz + dyz)/2 − dz² is −0.01, with z along the axis of Vzz. These counts move charge from anions to cations, so they compare only between sites with like neighbours, and to about 0.03 electron. A positive imbalance makes Vzz more positive, but uneven p orbitals, which aren't counted, often outweigh it.", "The gradient at Au1, Au2 and Au3 is less sure than the known error says. Those of linear gold(I) were 11 to 38% too small, and those of square-planar gold(III) up to 1.9 mm/s off, most of all where the measured one is near zero.", "At Ag1, Ag2 and Ga, a coarser mesh of k-points may change the gradient by up to a quarter, or by 0.04 × 10²¹ V/m² where it is small.", "Where the asymmetry is near 1, Vzz's sign and axis say little."]}, "run_times": {"this_property": ["r²SCAN single point with electric field gradients (12 atoms, 1,008 k-points): 44 s on 16 vCPUs (Intel Xeon).", "r²SCAN single point with electric field gradients on a coarser k-mesh as a check (12 atoms, 432 k-points): 49 s on 4 vCPUs (Intel Xeon).", "r²SCAN single point (12 atoms, 500 k-points): 42 s on 16 vCPUs (Intel Xeon).", "Together these used 26 vCPU-minutes."]}}